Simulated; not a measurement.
{"material": "amorphous SiO₂/largely crystalline HfO₂ with an oxide layer of 75% Sc and 25% Ag", "family": "dipole layers between amorphous silica and largely crystalline hafnia", "design": {"dopant": "Sc", "codopant": "Ag", "share": 25}, "added_cations_1e14_per_cm2": {"Ag": 1.81, "Sc": 5.44}, "method": "Learned potentials made this structure. NEP89 quenched the two films, and PET-MAD relaxed them, and then, with every mass set to 25 u, melted the middle of the stack at 5000 K, held it at 3200 K for 4.5 ps, cooled it to 1400 K in 9 ps and then to 100 K, and relaxed it. r²SCAN at 500 eV (PAW, Γ point, dipole correction) then relaxed it for up to 12 steps, towards 0.12 eV/Å. Atoms tagged 0 stayed where the potentials put them, and those tagged 2 moved as one body. The undoped stacks' and crystalline oxides' values were calculated beforehand in the DFT code, with the same PAW files. A threshold shift is the vacuum step of a blank, which is the same stack with a layer of HfO₂, less this stack's.", "check_against_measurements": "This method missed its check: for six elements, differences between mean shifts were 0.32 V off, where 0.25 was allowed and predicting no change gives 0.44. That supports a large change's direction, and not its size. The other quantities are unchecked. No measured shift was compared for Ag. Measured with Sc alone, in other stacks: −0.05 V for a whole film of its oxide, with fixed charge taken out (Adachi et al., ECS Transactions 11(4), 157, 2007).", "limits": "There is no silicon channel, gate metal or fixed charge, and the layer was put at the interface by hand. The potentials have no explicit long-range electrostatics. PET-MAD's energies favour large dipoles more than r²SCAN's do, so it probably exaggerates differences between layers. The slab's free faces can set its gap. The melt's height is fixed by an assumed volume for each oxide, which the added thickness mostly repeats.", "note": "This is one small glass. Its step scatters from glass to glass by 0.6 to 1.2 V, depending on the layer, so only the mean of many is a prediction. A state's shares are as the DFT code divides it among the atoms, and another division would give other shares.", "zero_of_the_shifts": "The blank only adds HfO₂ to HfO₂, which should shift nothing, yet its vacuum step lies 0.26 ± 0.05 V from that of the stack with no layer, for an unknown cause. So the zero of these shifts is unsure by about that much, and those from the blank were mostly more negative than the measured ones.", "threshold_shift_of_all_cells_V": {"mean": -0.388, "standard_error": 0.074, "cells": 125, "mean_from_the_stack_with_no_layer": -0.122}, "r2SCAN": {"vacuum_step_hafnia_less_silica_eV": -1.553, "slab_gap_eV": 3.509, "highest_filled_state_shares": {"O": 0.35, "Si": 0.01, "Hf": 0.01, "Ag": 0.61, "Sc": 0.02}, "lowest_empty_state_shares": {"O": 0.41, "Si": 0.0, "Hf": 0.53, "Ag": 0.01, "Sc": 0.06}, "threshold_shift_V": 0.188, "largest_force_left_eV_per_angstrom": 0.265, "dopants": {"Ag": {"effective_coordination_number": 3.19, "oxygen_bond_angstrom": 2.326, "share_of_its_oxygens_on_Si": 0.86, "share_of_its_oxygens_on_Hf": 0.14}, "Sc": {"effective_coordination_number": 4.73, "oxygen_bond_angstrom": 2.067, "share_of_its_oxygens_on_Si": 0.48, "share_of_its_oxygens_on_Hf": 0.6}}, "Si_O_Si_bridges": 41, "oxygens_on_one_Si": 14, "O_O_bonds": 0}, "structure_from_the_learned_potentials": {"cell_angstrom": [10.5, 10.5, 29.0], "elements": "O O O O O Si Si O Si Si Si Si O O O O O O Si O O O Si O Si Si O Si Si O O O O O O Si O O O O Si O O O O Si Si Si O O O Si Si Si O O O O O O O Si O O O Si O O Si Si O O Hf O O O Hf Hf O O O O Hf O O Hf O O Hf O Hf O O O Hf O O O O O Hf Hf O O O O O O O Hf O O O O O O O Hf Hf Hf Hf O O O O O Hf O O Hf Hf O O Hf Hf O O Hf Hf O Hf Hf O O Ag O Ag Sc Sc O O O O Sc Sc O O Sc O O O Sc", "tags": "000111011101001011000011101100111010001100010100101011000010011110001111122112112121112111222211122221122222211211121122211122222212112112111221111111111111111111", "positions_angstrom": [[0.65, 7.372, 8.767], [7.923, 1.244, 8.996], [8.606, 9.774, 5.983], [1.295, 9.07, 12.959], [2.598, 0.831, 11.253], [8.161, 6.475, 10.045], [7.054, 9.508, 6.426], [7.298, 6.03, 11.355], [8.022, 2.848, 9.379], [4.072, 1.628, 14.989], [3.577, 5.791, 7.358], [6.68, 5.865, 12.942], [9.646, 9.429, 8.291], [1.666, 3.479, 5.431], [9.014, 7.877, 10.332], [0.365, 2.667, 7.529], [10.479, 5.373, 11.891], [4.766, 2.176, 12.006], [6.63, 6.561, 7.161], [2.725, 1.775, 7.052], [2.504, 6.864, 6.759], [7.392, 6.573, 8.606], [0.004, 10.063, 13.045], [0.045, 0.524, 11.602], [5.176, 2.476, 10.472], [6.426, 0.661, 8.733], [5.436, 0.904, 9.986], [10.256, 4.502, 10.544], [10.016, 9.482, 6.722], [9.395, 3.806, 5.658], [9.262, 3.139, 10.426], [9.34, 5.452, 9.609], [5.07, 5.788, 12.925], [0.58, 0.2, 6.54], [3.924, 3.439, 9.985], [1.262, 1.297, 7.542], [8.175, 3.65, 7.971], [7.003, 2.709, 5.732], [6.596, 3.221, 10.135], [10.417, 0.705, 14.19], [0.353, 3.848, 6.382], [1.536, 0.612, 8.971], [5.041, 6.431, 7.45], [3.063, 1.262, 13.78], [3.737, 4.37, 6.612], [6.782, 3.075, 14.528], [5.783, 1.675, 6.041], [3.136, 2.977, 6.047], [7.954, 10.196, 15.532], [4.432, 2.27, 5.314], [7.386, 7.039, 13.797], [7.929, 3.869, 6.385], [2.718, 4.586, 10.129], [1.28, 0.212, 10.554], [6.676, 9.743, 7.998], [6.801, 7.912, 6.256], [5.627, 1.62, 7.676], [6.175, 0.134, 5.599], [7.816, 2.027, 13.847], [0.434, 5.36, 6.999], [0.163, 8.031, 6.306], [10.23, 8.486, 9.451], [0.933, 9.089, 10.395], [2.483, 3.371, 12.402], [7.089, 4.468, 13.75], [0.928, 6.899, 7.212], [2.892, 5.455, 8.789], [7.207, 5.324, 6.274], [3.17, 1.934, 12.311], [1.662, 3.3, 16.156], [1.196, 3.979, 9.991], [5.137, 2.796, 14.587], [10.342, 2.528, 18.36], [1.566, 0.15, 21.673], [10.31, 8.256, 23.683], [5.071, 3.62, 18.012], [8.434, 8.259, 14.943], [3.313, 1.567, 22.156], [1.401, 6.291, 17.837], [10.022, 9.258, 19.365], [6.814, 0.197, 23.628], [8.672, 1.198, 17.886], [10.311, 6.816, 22.16], [6.77, 6.493, 20.056], [5.308, 1.082, 17.913], [8.574, 5.192, 19.564], [5.061, 7.93, 21.869], [3.32, 9.296, 19.737], [1.49, 10.242, 19.527], [6.988, 9.318, 19.293], [5.062, 9.403, 23.258], [8.573, 5.402, 21.674], [3.312, 0.198, 23.629], [8.559, 7.928, 21.872], [3.447, 2.442, 18.386], [3.555, 1.298, 20.006], [2.007, 6.592, 13.686], [6.808, 8.256, 23.686], [5.062, 2.682, 21.866], [6.814, 5.446, 23.628], [5.062, 4.153, 23.257], [1.613, 5.163, 19.553], [6.927, 8.125, 16.351], [10.315, 5.447, 23.633], [3.312, 5.448, 23.631], [3.313, 8.258, 23.684], [8.573, 0.15, 21.674], [1.564, 5.4, 21.674], [10.314, 0.196, 23.631], [10.344, 7.624, 18.157], [10.264, 1.274, 20.031], [8.562, 2.679, 21.871], [3.201, 6.55, 19.96], [8.681, 3.743, 18.099], [2.707, 5.754, 11.296], [1.562, 7.928, 21.873], [10.116, 7.6, 16.016], [3.341, 7.784, 18.172], [3.311, 6.818, 22.158], [6.81, 6.817, 22.16], [1.562, 9.403, 23.259], [1.975, 4.552, 15.225], [6.84, 4.035, 19.715], [10.46, 4.0, 19.76], [5.067, 0.154, 21.673], [10.314, 3.006, 23.681], [8.563, 9.402, 23.258], [6.81, 3.007, 23.682], [1.565, 2.679, 21.869], [1.565, 4.152, 23.258], [8.512, 0.073, 19.598], [3.314, 3.006, 23.683], [8.533, 6.647, 18.151], [5.066, 5.091, 19.566], [6.811, 1.569, 22.158], [10.4, 6.549, 19.981], [4.702, 0.211, 15.357], [8.566, 4.152, 23.258], [5.1, 10.337, 19.54], [6.844, 1.348, 19.983], [6.886, 2.661, 18.181], [10.314, 1.566, 22.157], [5.063, 5.403, 21.672], [3.278, 3.961, 19.766], [2.869, 9.179, 14.573], [7.217, 2.812, 16.103], [9.756, 2.63, 12.723], [1.184, 7.069, 12.043], [1.526, 6.584, 15.643], [0.188, 2.604, 16.189], [9.267, 9.037, 13.266], [1.741, 3.693, 17.785], [3.032, 2.285, 16.147], [6.121, 9.988, 16.468], [8.956, 1.392, 15.391], [1.536, 8.846, 18.052], [4.968, 8.989, 17.908], [6.626, 7.54, 18.235], [3.05, 7.605, 16.174], [4.958, 6.385, 18.073], [1.614, 1.232, 18.254], [3.251, 5.086, 13.188]]}, "structure_after_r2SCAN": {"cell_angstrom": [10.5, 10.5, 29.0], "elements": "O O O O O Si Si O Si Si Si Si O O O O O O Si O O O Si O Si Si O Si Si O O O O O O Si O O O O Si O O O O Si Si Si O O O Si Si Si O O O O O O O Si O O O Si O O Si Si O O Hf O O O Hf Hf O O O O Hf O O Hf O O Hf O Hf O O O Hf O O O O O Hf Hf O O O O O O O Hf O O O O O O O Hf Hf Hf Hf O O O O O Hf O O Hf Hf O O Hf Hf O O Hf Hf O Hf Hf O O Ag O Ag Sc Sc O O O O Sc Sc O O Sc O O O Sc", "tags": "000111011101001011000011101100111010001100010100101011000010011110001111122112112121112111222211122221122222211211121122211122222212112112111221111111111111111111", "positions_angstrom": [[0.65, 7.372, 8.767], [7.923, 1.244, 8.996], [8.606, 9.774, 5.983], [2.22, 8.79, 12.662], [2.896, 0.746, 11.1], [8.26, 6.408, 9.997], [7.054, 9.508, 6.426], [7.519, 5.847, 11.336], [8.058, 2.839, 9.368], [4.898, 1.075, 14.753], [3.577, 5.791, 7.358], [7.143, 5.534, 12.957], [9.646, 9.429, 8.291], [1.666, 3.479, 5.431], [9.012, 7.849, 10.295], [0.365, 2.667, 7.529], [10.63, 5.206, 11.862], [4.798, 2.481, 11.942], [6.63, 6.561, 7.161], [2.725, 1.775, 7.052], [2.504, 6.864, 6.759], [7.392, 6.573, 8.606], [0.843, 9.573, 13.043], [0.561, 0.331, 11.917], [5.22, 2.518, 10.379], [6.426, 0.661, 8.733], [5.489, 0.923, 10.025], [10.316, 4.404, 10.496], [10.016, 9.482, 6.722], [9.395, 3.806, 5.658], [9.299, 3.088, 10.401], [9.472, 5.424, 9.556], [5.53, 5.462, 13.085], [0.58, 0.2, 6.54], [3.924, 3.293, 9.752], [1.262, 1.297, 7.542], [8.175, 3.65, 7.971], [7.003, 2.709, 5.732], [6.627, 3.266, 10.075], [11.229, -0.194, 14.465], [0.353, 3.848, 6.382], [1.536, 0.612, 8.971], [5.041, 6.431, 7.45], [3.794, 0.828, 13.596], [3.737, 4.37, 6.612], [7.648, 2.638, 14.361], [5.783, 1.675, 6.041], [3.136, 2.977, 6.047], [8.609, 9.741, 15.125], [4.432, 2.27, 5.314], [7.996, 6.65, 13.794], [7.929, 3.869, 6.385], [2.775, 4.44, 10.01], [1.486, 0.141, 10.55], [6.676, 9.743, 7.998], [6.801, 7.912, 6.256], [5.627, 1.62, 7.676], [6.175, 0.134, 5.599], [8.895, 1.795, 13.72], [0.434, 5.36, 6.999], [0.163, 8.031, 6.306], [10.237, 8.485, 9.454], [0.953, 9.1, 10.341], [2.456, 2.952, 12.705], [7.663, 4.077, 13.605], [0.928, 6.899, 7.212], [2.892, 5.455, 8.789], [7.207, 5.324, 6.274], [3.385, 1.714, 12.312], [2.595, 2.84, 16.008], [1.259, 3.838, 9.947], [6.112, 2.038, 14.299], [11.289, 1.994, 18.192], [2.518, -0.411, 21.527], [11.262, 7.694, 23.537], [5.995, 3.091, 17.874], [9.25, 7.798, 14.821], [4.265, 1.006, 22.01], [2.283, 5.769, 17.72], [10.934, 8.737, 19.246], [7.767, -0.364, 23.482], [9.6, 0.634, 17.664], [11.263, 6.254, 22.013], [7.706, 5.931, 19.933], [6.281, 0.53, 17.725], [9.512, 4.625, 19.426], [6.014, 7.369, 21.723], [4.259, 8.766, 19.596], [2.428, 9.71, 19.373], [7.908, 8.773, 19.278], [6.015, 8.842, 23.112], [9.526, 4.84, 21.528], [4.264, -0.364, 23.483], [9.511, 7.366, 21.726], [4.376, 1.922, 18.229], [4.513, 0.768, 19.843], [2.398, 6.172, 13.657], [7.761, 7.695, 23.54], [6.014, 2.12, 21.72], [7.766, 4.885, 23.482], [6.015, 3.592, 23.11], [2.548, 4.63, 19.413], [7.961, 7.712, 16.362], [11.267, 4.885, 23.487], [4.265, 4.887, 23.485], [4.265, 7.696, 23.538], [9.526, -0.411, 21.528], [2.517, 4.839, 21.528], [11.267, -0.366, 23.485], [11.227, 7.105, 18.068], [11.192, 0.743, 19.863], [9.515, 2.117, 21.725], [4.14, 6.002, 19.815], [9.621, 3.179, 17.951], [2.952, 5.381, 11.314], [2.514, 7.367, 21.726], [10.933, 7.166, 15.966], [4.279, 7.259, 18.038], [4.263, 6.256, 22.012], [7.762, 6.256, 22.013], [2.515, 8.842, 23.112], [2.903, 4.164, 15.176], [7.773, 3.493, 19.554], [11.408, 3.446, 19.604], [6.019, -0.407, 21.527], [11.267, 2.445, 23.534], [9.515, 8.84, 23.112], [7.763, 2.446, 23.536], [2.518, 2.117, 21.723], [2.517, 3.591, 23.112], [9.433, -0.444, 19.444], [4.267, 2.445, 23.537], [9.453, 6.079, 18.051], [5.998, 4.553, 19.419], [7.764, 1.007, 22.012], [11.334, 6.001, 19.864], [5.393, -0.375, 15.189], [9.518, 3.591, 23.112], [6.041, 9.807, 19.397], [7.789, 0.826, 19.827], [7.806, 2.14, 18.01], [11.266, 1.004, 22.01], [6.016, 4.842, 21.526], [4.207, 3.414, 19.624], [3.648, 8.622, 14.384], [8.036, 2.373, 15.949], [10.755, 2.787, 12.957], [1.431, 6.826, 12.158], [2.348, 6.172, 15.623], [1.124, 2.141, 16.02], [10.349, 8.236, 13.064], [2.683, 3.17, 17.647], [3.971, 1.842, 15.95], [6.904, 9.49, 16.266], [9.8, 0.881, 15.294], [2.453, 8.3, 17.946], [5.91, 8.462, 17.782], [7.567, 7.034, 18.168], [3.968, 7.118, 16.053], [5.906, 5.869, 17.947], [2.565, 0.695, 18.092], [3.684, 4.703, 13.098]]}, "run_times": ["melt and quench of 2 cells with the learned potential PET-MAD, 64 runs (162 atoms): 1,986 to 4,595 s each on 4 vCPUs (AMD EPYC, Intel Xeon).", "r²SCAN relaxation, 125 runs (162 atoms): 136 to 668 s each on 16 vCPUs (AMD EPYC, Intel Xeon).", "HSE06 single point, 4 runs (162 atoms): 524 to 683 s each on 16 vCPUs (AMD EPYC)."]}